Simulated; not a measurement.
{"formula": "KSrBiHfO6", "space_group": "F-43m", "property": "refractive index and optical absorption", "method": {"name": "r²SCAN by independent particles, moved to HSE06's gap, without excitons, local fields, phonons or spin–orbit coupling", "program": "dft", "known_error": "In our tests on 54 crystals with direct gaps over 1.2 eV, it missed the refractive index measured below the gap by 3% on average, while Abbe numbers were about a quarter too high, and absorption near the edge was often only half the measured."}, "notes": ["If p, d or f levels of Bi form a band edge, spin–orbit coupling mixes them, which can brighten a weak or forbidden transition, though not one that parity forbids.", "The onsets share the error of HSE06's gap. In our tests on 150 semiconductors to which it gave 1 to 4 eV, HSE06 missed the measured gap by 0.3 eV on average, and was up to about 1 eV too narrow in ionic ones.", "The remaining notes are on the crystal's structure and ground state.", "The gap in r²SCAN is typically 20 to 30% too narrow, by our tests."], "caution": "Some of these results are doubtful; see the notes after them.", "structure": {"cell": {"a": 8.269}, "sites": [["K", "4a", 0, 0, 0], ["Sr", "4b", 0.5, 0.5, 0.5], ["Bi", "4c", 0.25, 0.25, 0.25], ["Hf", "4d", 0.75, 0.75, 0.75], ["O", "24g", 0.5011, 0.25, 0.25]], "relaxed_in": "r²SCAN", "starting_structure": "a calculated one from the Materials Project"}, "values": {"refractive_index_at_long_wavelengths": 2.01, "electronic_permittivity": 4.03, "refractive_index_at_589_nm": 2.06, "abbe_number": 24, "onset_of_direct_absorption_at_1_per_μm_eV": 4.14, "onset_above_band_gap_eV": 0.91, "onset_of_direct_absorption_at_10_per_μm_eV": 4.3, "direct_absorption_at_589_nm_per_μm": 0, "efficiency_of_an_ideal_solar_cell_0.5_μm_thick_by_direct_absorption_percent": 0.0}, "ground_state": {"method": "r²SCAN", "program": "dft", "energy_above_hull_meV_per_atom": 22, "magnetic_order": "none"}, "notes_on_the_results": {"notes": ["Every transition is moved up by 1.08 eV, which makes the least direct gap 3.28 eV, as in HSE06. The band gap in HSE06 is 3.24 eV, and without phonons nothing is absorbed between the two.", "The transition across r²SCAN's least direct gap, at X, is forbidden or nearly so: its Kane energy 2|p|²/m is under 0.01 eV. The first transition at that point whose mean Kane energy is 1 eV or more lies 0.92 eV higher.", "Direct absorption that is under 1 per μm, but can still matter in a thick piece, begins at the least direct gap of 3.28 eV.", "Up to 10 eV, the mean ε₂, smoothed by 0.1 eV, has peaks of 4.5 at 4.9 eV and 6.7 at 8.1 eV.", "Spin–orbit coupling, which is left out, widens the least direct gap by 0.05 eV, and may move the onsets by as much."]}, "run_times": {"this_property": ["HSE06 single point (10 atoms, 4×4×4 k-mesh): 11 s on 16 vCPUs (AMD EPYC).", "r²SCAN single point with independent-particle optics (10 atoms, 5×5×5 k-mesh, 89 bands, k·p interpolation between the k-points): 38 s on 4 vCPUs (Intel Xeon).", "r²SCAN single point with independent-particle optics (10 atoms, 5×5×5 k-mesh, 1 k-point for the optics, 25 empty bands): 11 s on 4 vCPUs (Intel Xeon).", "Together these used 6.2 vCPU-minutes."]}}